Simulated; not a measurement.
{"property": "formation energy and charge levels of a defect in a 2D semiconductor or insulator", "host": "monolayer MoSe₂ (2H)", "formula": "MoSe2", "defect": "an interstitial of Pd inside the layer", "symbol": "Pd_i", "series": ["Interstitials in monolayer MoSe₂, with what is put in changing", "Monolayers with Pd as an interstitial, with the host changing"], "method": "Plane-wave PAW DFT in our DFT code, on a free-standing monolayer that repeats only in its plane, with no symmetry and no vibrations. r²SCAN+rVV10 made 105 rough relaxations in a cell of 48 sites at one k-point, from different sites, remade bonds, random moves and net spins, and from the lowest neutral shapes among 120 relaxations in the learned potential PET-MAD and in another. r²SCAN+rVV10 relaxed the lowest few at each charge in the main cell of 108 sites at Γ, and HSE06, which has no dispersion here, relaxed the lowest few of those, and each charge's shape at the next. r²SCAN+rVV10 also tried HSE06's lowest. rev-vdW-DF2 relaxed only r²SCAN+rVV10's lowest, or failing that HSE06's. Each of these three functionals has its own lattice, which is held. Forces were brought under 0.025 eV/Å. The charges from −2 to +2 were tried. The screened hybrid is a single point on HSE06's structure. It is r²SCAN with a share of exact exchange that follows the sheet's calculated screening, from 6% at short range to 100% at long range. Spin–orbit coupling is only in the values that name it, which are single points with any moment along the normal. Each listed charge's lowest state in the main cell was tested by our DFT code's search for lower electronic states. A charged cell is corrected to a lone defect by our own form of the dielectric-slab correction (after Komsa and others, Phys. Rev. X 4, 031044), with r²SCAN+rVV10's static polarisabilities and the far atoms' potentials.", "lab_check_and_known_error": "This kind missed its lab check for levels, sites and ionisation energies, and passed it for the type of doping. The levels were measured by tunnelling in Mo and W dichalcogenides on substrates, while these sheets are free, and are themselves uncertain by 0.1 to 0.35 eV. With spin–orbit shifts added, HSE06's one-electron levels missed 21 measured depths by 0.30 eV on average (14% of the gap, against a mark of 10%), mostly by being shallower, and ordered 87% of clearly different pairs rightly. Its charge transition levels missed 12 by 0.29 eV (15%), the screened hybrid's by 0.27 (14%), and both ordered only 55% rightly. HSE06 had the measured type of doping in 24 of 26 cases, and the site, shape or spin in 10 of 14, some of them measured on thicker crystals, and two hosts' ionisation energies missed by 3% on average. Before doubtful measurements were set aside those were 25 of 29, 10 of 15 and, for three hosts, 6%. No formation energy was checked against a measurement. In r²SCAN+rVV10, and mostly in Mo and W dichalcogenides, a cell about twice as large moved formation energies and levels by 0.02 eV on average (under 1% of the mean energy or gap), though a shallow carrier's can move by 0.2. In that functional VASP repeated 49 formation energies to 0.02 eV on average (0.7% of their mean size), and 99 levels to under 0.01 eV (0.3% of the gap). In 59 cases from across this kind, a search with three times the starts found an HSE06 state that was over 0.1 eV lower (4% of a typical gap) at 10 of 195 charges, by up to 0.85 eV, though at none in a Mo or W dichalcogenide.", "definitions": "A defect counts as named while its guests stay near their sites and no other atom leaves its own by most of a bond. Other defects of the same atoms, such as swaps, weren't searched in full. Charge transition levels are thermodynamic, between the lowest shapes and spins found at each charge, and include the weakly screened energy of charging a sheet in vacuum. Of the band gaps, only the screened hybrid's and G₀W₀'s have that energy too, so a level just beyond another method's edge (a negative depth) can be inside a free sheet's gap. The screened hybrid's depths can be a few tenths of an eV too large, as its gap is mostly wider than G₀W₀'s and lacks spin–orbit coupling. A substrate or a dielectric would narrow the gap, and make donors and acceptors shallower. A carrier spreads over the cell if its mean weight on the outer half of the atoms is over 60% of that on all. A charge that is only such a carrier isn't counted, and a method that doesn't hold a charge has no value for its levels. A defect that is positive at mid-gap acts as a donor, and one that is negative as an acceptor, while a neutral one may still be a deep trap. There two charges are given where a level lies within 0.1 eV, and a neutral defect's spread carrier counts as given up. The screening length is 2π times the in-plane polarisability. One-electron levels are Kohn–Sham eigenvalues above that method's valence band, aligned by the far atoms with no charge correction. They're among the ten bands on either side of the last filled one, less those that spread over the cell. Without spin or spin–orbit coupling each holds two electrons. HSE06's solid reservoirs have r²SCAN+rVV10's cells, which are scaled to its own minimum unless they hold layers, chains or molecules. In a limit that is rich in one of the host's elements, the monolayer sets the other's, and no further compound is considered. A method in which the monolayer is unstable against its elements has no such limits. Heights count from the bent sheet, and nearest atoms are in Å from the defect's middle, with z along the normal. Moments are Hirshfeld's. A small v is a vacancy.", "notes": ["HSE06 suits metals poorly, so its formation energies that rest on metallic Pd are less sure, though the levels don't rest on that. In HSE06, r²SCAN+rVV10 and rev-vdW-DF2 that metal has a cohesion of about 3.0, 4.4 and 4.0 eV an atom.", "In HSE06 and r²SCAN+rVV10 neutral Pd_i is metastable, since the same atoms are lower as another defect, which is described at the end. No barrier between them was calculated, and no other neutral value is of that form.", "Pd_i(0) is counted, in r²SCAN+rVV10 and the runs that start from it, with a net spin of 0 μB and another shape. There: One Mo lies 0.51 Å along the normal and 0.98 Å sideways from a site of Mo, with 1 Pd at 2.37 Å, 6 Se at 2.43 (×2), 2.76, 2.80 (×2) and 2.94 Å and 4 Mo at 2.72 (×2) and 3.58 (×2) Å. From it, that site's other neighbours are 1 Se at 4.62 Å. One Pd lies 1.22 Å along the normal and 0.58 Å sideways from a site of Mo, with 4 Se at 2.32, 2.46 (×2) and 2.80 Å and 3 Mo at 2.37 and 2.98 (×2) Å. The sheet bends by 0.2 Å across the cell.", "Pd_i(-1) has opposed moments in HSE06, which favours them, so it may be a broken-symmetry stand-in for the true spin state. Its largest moment is 0.5 μB there, and 0.2 in r²SCAN+rVV10.", "Pd_i(-2) has another spin within 0.05 eV in HSE06, so its spin is undecided.", "Pd_i(-2) has opposed moments in HSE06, which favours them, so it may be a broken-symmetry stand-in for the true spin state. Its largest moment is 0.6 μB there, and 0.0 in r²SCAN+rVV10.", "In the screened hybrid the charge +2 is stable over less than 0.15 eV, which is within the method's error."], "host_values": {"lattice_constants_Å": {"HSE06": [3.281], "r²SCAN+rVV10": [3.304], "rev-vdW-DF2": [3.304]}, "bonds_in_HSE06_Å": {"Mo–Se": [2.51]}, "band_gap_eV": {"HSE06": 1.98, "screened hybrid": 2.44, "r²SCAN+rVV10": 1.57, "rev-vdW-DF2": 1.49, "r²SCAN+rVV10 with spin–orbit coupling": 1.46, "G₀W₀ from r²SCAN, on HSE06's structure": 2.18}, "valence_band_from_the_vacuum_eV": {"HSE06": -5.72, "screened hybrid": -5.99, "r²SCAN+rVV10": -5.58, "rev-vdW-DF2": -5.53, "r²SCAN+rVV10 with spin–orbit coupling": -5.48}, "static_screening_length_in_r²SCAN+rVV10_Å": 49.5, "carriers_trapped_by_the_perfect_sheet": {"about": "In the same cells and methods, the sheet with no defect was searched for a pair of holes or of electrons that traps itself, from joined atoms and broken bonds, and in HSE06 for a single carrier, from a few distortions. A positive depth means that they are lower trapped than in the band, and a negative one that the state is metastable. No barrier to trapping was calculated, and none of this was checked against a measurement.", "states": [{"carriers": "an electron", "structure_in_HSE06": "No bond is made or broken. The largest moment is 0.53 μB, on Mo.", "transition": "(0/-1)", "below_the_conduction_band_eV": {"HSE06": -0.29, "screened hybrid": -0.07}}]}, "formation_energy_eV_per_formula_unit": {"HSE06": -2.31, "r²SCAN+rVV10": -2.05, "rev-vdW-DF2": -1.85}}, "formation_energy_when_neutral_eV": {"caution": "Some of these results are doubtful; see the notes after them.", "from fcc Pd": {"HSE06": 4.82, "r²SCAN+rVV10": 4.93, "rev-vdW-DF2": 4.69}, "notes_on_the_results": {"caution": ["At the charge 0, r²SCAN+rVV10 has another shape or spin than HSE06, and rev-vdW-DF2 starts from that. At the charge 0 the same atoms were 3.4 eV lower as another defect, in HSE06, which isn't counted."]}}, "energy_released_as_the_free_neutral_atom_joins_the_sheet_eV": {"HSE06": -1.87, "r²SCAN+rVV10": -0.51, "rev-vdW-DF2": -0.67}, "charge_with_the_Fermi_level_at_mid_gap": {"HSE06": "0", "screened hybrid": "0", "r²SCAN+rVV10": "0", "rev-vdW-DF2": "0"}, "charges_stable_within_the_gap": {"HSE06": [1, 0, -1], "screened hybrid": [2, 1, 0, -1]}, "charge_transition_levels": [{"transition": "(+2/+1)", "caution": "Some of these results are doubtful; see the notes after them.", "from_the_vacuum_eV": {"HSE06": -5.89, "screened hybrid": -5.88, "r²SCAN+rVV10": -5.92, "rev-vdW-DF2": -5.89, "r²SCAN+rVV10 with spin–orbit coupling": -5.91}, "above_the_valence_band_eV": {"HSE06": -0.16, "screened hybrid": 0.11, "r²SCAN+rVV10": -0.34, "rev-vdW-DF2": -0.36, "r²SCAN+rVV10 with spin–orbit coupling": -0.43}, "below_the_conduction_band_eV": {"HSE06": 2.14, "screened hybrid": 2.33, "r²SCAN+rVV10": 1.91, "rev-vdW-DF2": 1.85, "r²SCAN+rVV10 with spin–orbit coupling": 1.89}, "notes_on_the_results": {"caution": ["At the charge +2 the same atoms were 1.5 eV lower as another defect, in r²SCAN+rVV10's rough search, which isn't counted. At the charge +1 the same atoms were 2.0 eV lower as another defect, in r²SCAN+rVV10's rough search, which isn't counted."]}}, {"transition": "(+1/0)", "caution": "Some of these results are doubtful; see the notes after them.", "from_the_vacuum_eV": {"HSE06": -5.11, "screened hybrid": -5.06, "r²SCAN+rVV10": -5.11, "rev-vdW-DF2": -5.27, "r²SCAN+rVV10 with spin–orbit coupling": -5.1}, "above_the_valence_band_eV": {"HSE06": 0.62, "screened hybrid": 0.92, "r²SCAN+rVV10": 0.47, "rev-vdW-DF2": 0.26, "r²SCAN+rVV10 with spin–orbit coupling": 0.38}, "below_the_conduction_band_eV": {"HSE06": 1.36, "screened hybrid": 1.51, "r²SCAN+rVV10": 1.1, "rev-vdW-DF2": 1.23, "r²SCAN+rVV10 with spin–orbit coupling": 1.08}, "notes_on_the_results": {"caution": ["At the charge 0, r²SCAN+rVV10 has another shape or spin than HSE06, and rev-vdW-DF2 starts from that. At the charge +1 the same atoms were 2.0 eV lower as another defect, in r²SCAN+rVV10's rough search, which isn't counted. At the charge 0 the same atoms were 3.4 eV lower as another defect, in HSE06, which isn't counted."]}}, {"transition": "(0/-1)", "caution": "Some of these results are doubtful; see the notes after them.", "from_the_vacuum_eV": {"HSE06": -4.12, "screened hybrid": -4.11, "r²SCAN+rVV10": -4.16, "rev-vdW-DF2": -4.06, "r²SCAN+rVV10 with spin–orbit coupling": -4.16}, "above_the_valence_band_eV": {"HSE06": 1.61, "screened hybrid": 1.88, "r²SCAN+rVV10": 1.42, "rev-vdW-DF2": 1.47, "r²SCAN+rVV10 with spin–orbit coupling": 1.32}, "below_the_conduction_band_eV": {"HSE06": 0.37, "screened hybrid": 0.56, "r²SCAN+rVV10": 0.15, "rev-vdW-DF2": 0.02, "r²SCAN+rVV10 with spin–orbit coupling": 0.15}, "notes_on_the_results": {"caution": ["At the charge 0, r²SCAN+rVV10 has another shape or spin than HSE06, and rev-vdW-DF2 starts from that. At the charge 0 the same atoms were 3.4 eV lower as another defect, in HSE06, which isn't counted. At the charge -1 the same atoms were 2.5 eV lower as another defect, in r²SCAN+rVV10's rough search, which isn't counted."]}}, {"transition": "(-1/-2)", "caution": "Some of these results are doubtful; see the notes after them.", "from_the_vacuum_eV": {"HSE06": -3.4, "screened hybrid": -3.36, "r²SCAN+rVV10": -3.46, "rev-vdW-DF2": -3.51, "r²SCAN+rVV10 with spin–orbit coupling": -3.45}, "above_the_valence_band_eV": {"HSE06": 2.32, "screened hybrid": 2.63, "r²SCAN+rVV10": 2.12, "rev-vdW-DF2": 2.03, "r²SCAN+rVV10 with spin–orbit coupling": 2.03}, "below_the_conduction_band_eV": {"HSE06": -0.34, "screened hybrid": -0.19, "r²SCAN+rVV10": -0.55, "rev-vdW-DF2": -0.53, "r²SCAN+rVV10 with spin–orbit coupling": -0.57}, "notes_on_the_results": {"caution": ["In HSE06 and the screened hybrid the perfect sheet's own level for trapped electrons is deeper than this one or within 0.2 eV of it, so in this step the defect holds them little better, if at all. At the charge -1 the same atoms were 2.5 eV lower as another defect, in r²SCAN+rVV10's rough search, which isn't counted. At the charge -2 the same atoms were 1.6 eV lower as another defect, in r²SCAN+rVV10's rough search, which isn't counted."]}}], "agreement_of_the_methods": "HSE06, r²SCAN+rVV10 and rev-vdW-DF2 agree on the sign of the formation energy from the elements, and span 0.24 eV, or 5% of the largest. HSE06, screened hybrid, r²SCAN+rVV10 and rev-vdW-DF2 agree on its charge at mid-gap. From the vacuum, the 4 functionals' (+2/+1) levels span 0.04 eV, or 2% of HSE06's gap. From the vacuum, the 4 functionals' (+1/0) levels span 0.21 eV, or 11% of HSE06's gap. From the vacuum, the 4 functionals' (0/-1) levels span 0.10 eV, or 5% of HSE06's gap. From the vacuum, the 4 functionals' (-1/-2) levels span 0.15 eV, or 8% of HSE06's gap.", "states": [{"charge": 2, "method": "HSE06", "net_spin_μB": 0, "structure": "One Mo lies 0.20 Å from the sheet's middle plane, in a hollow, with 1 Pd at 2.45 Å, 2 Mo at 2.48 Å and 6 Se at 2.50 (×2), 2.61 (×2) and 2.67 (×2) Å. One Pd lies 0.76 Å along the normal and 0.65 Å sideways from a site of Mo, with 4 Se at 2.38, 2.43 and 2.58 (×2) Å and 3 Mo at 2.45 and 2.85 (×2) Å. From it, that site's other neighbours are 2 Se at 3.66 Å. The sheet bends by 0.2 Å across the cell.", "Bader_charges_e": ["Mo +1.01", "Pd -0.15"], "one_electron_levels_in_the_gap_eV": {"HSE06": ["1.03: empty, 62% on Mo, 32% on Se, 6% on Pd", "1.18: empty, 53% on Mo, 34% on Se, 13% on Pd", "1.52: empty, 67% on Mo, 27% on Se, 5% on Pd", "1.74: empty, 76% on Mo, 23% on Se", "1.93 (×2): empty, 69% on Mo, 29% on Se"], "r²SCAN+rVV10 with spin–orbit coupling": ["0.56 (×2): empty", "0.70 (×2): empty", "1.02 (×2): empty", "1.21 (×2): empty", "1.36 (×2): empty", "1.39 (×2): empty"]}, "charge_correction_eV": 2.85, "nearest_atoms": ["Mo -0.95 0.55 -0.25", "Pd 0.95 -0.55 0.82", "Se 2.04 -1.18 -1.27", "Se 2.59 -1.50 2.27", "Mo -1.21 3.02 -0.16", "Mo -3.22 -0.46 -0.16", "Se 0.41 1.94 -1.81", "Se -1.48 -1.33 -1.81", "Se 0.35 1.82 1.62", "Se -1.40 -1.22 1.62", "Se -2.84 1.64 -1.76", "Se -2.79 1.61 1.38", "Mo 2.14 -3.09 0.30", "Mo 3.75 -0.31 0.30", "Mo 2.04 2.72 0.02", "Mo -1.34 -3.13 0.02", "Se 3.65 1.74 1.77", "Se 0.32 -4.04 1.77"], "next_states_found": [{"higher_by_eV": {"HSE06": 0.43}, "net_spin_μB": 2, "structure": "One Mo lies in the sheet's middle plane, in a hollow, with 1 Pd at 2.45 Å, 3 Mo at 2.47, 2.51 and 3.67 Å and 6 Se at 2.48 (×2) and 2.62 (×4) Å. One Pd lies 1.12 Å sideways from a site of Mo, with 4 Se at 2.38 (×2) and 2.52 (×2) Å and 3 Mo at 2.45, 2.66 and 2.70 Å. From it, that site's other neighbours are 2 Se at 3.67 Å."}]}, {"charge": 1, "method": "HSE06", "net_spin_μB": 1, "structure": "One Mo lies 0.20 Å from the sheet's middle plane, in a hollow, with 1 Pd at 2.44 Å, 2 Mo at 2.49 Å and 6 Se at 2.49 (×2), 2.59, 2.61 and 2.67 (×2) Å. One Pd lies 0.78 Å along the normal and 0.66 Å sideways from a site of Mo, with 4 Se at 2.38, 2.47 and 2.58 (×2) Å and 3 Mo at 2.44, 2.83 and 2.90 Å. From it, that site's other neighbours are 2 Se at 3.65 and 3.67 Å. The sheet bends by 0.2 Å across the cell.", "largest_moments_μB": ["Mo 0.67", "Mo 0.12", "Se 0.09", "Pd 0.05"], "Bader_charges_e": ["Mo +1.02", "Pd -0.14"], "one_electron_levels_in_the_gap_eV": {"HSE06": ["0.47: up, filled, 61% on Mo, 33% on Se, 6% on Pd", "1.19: up, empty, 55% on Mo, 34% on Se, 11% on Pd", "1.58: up, empty, 68% on Mo, 27% on Se", "1.80: up, empty, 76% on Mo, 23% on Se", "1.87: up, empty, 68% on Mo, 28% on Se, 5% on Pd", "1.27: down, empty, 59% on Mo, 33% on Se, 8% on Pd", "1.49: down, empty, 57% on Mo, 33% on Se, 10% on Pd", "1.67: down, empty, 67% on Mo, 27% on Se, 6% on Pd", "1.81: down, empty, 76% on Mo, 23% on Se"], "r²SCAN+rVV10 with spin–orbit coupling": ["0.44: filled", "0.76: empty", "0.89: empty", "0.96: empty", "1.10: empty", "1.16: empty", "1.26 (×2): empty", "1.34: empty"]}, "charge_correction_eV": 0.72, "nearest_atoms": ["Mo -0.95 0.53 -0.24", "Pd 0.95 -0.53 0.84", "Se 2.03 -1.21 -1.28", "Se 2.57 -1.51 2.28", "Mo -1.24 3.00 -0.16", "Se 0.40 1.93 -1.80", "Mo -3.22 -0.49 -0.15", "Se -1.47 -1.35 -1.79", "Se 0.33 1.83 1.63", "Se -1.40 -1.24 1.60", "Se -2.87 1.62 -1.75", "Se -2.81 1.58 1.39", "Mo 3.72 -0.33 0.31", "Mo 2.15 -3.12 0.30", "Mo 2.02 2.72 0.03", "Mo -1.40 -3.19 0.02", "Se 3.63 1.72 1.77", "Se 0.31 -4.04 1.76"], "next_states_found": [{"higher_by_eV": {"HSE06": 0.23}, "net_spin_μB": 1, "structure": "One Mo lies in the sheet's middle plane, in a hollow, with 1 Pd at 2.45 Å, 3 Mo at 2.46, 2.50 and 3.62 Å and 6 Se at 2.47 (×2) and 2.62 (×4) Å. One Pd lies 1.08 Å sideways from a site of Mo, with 4 Se at 2.37 (×2) and 2.50 (×2) Å and 4 Mo at 2.45, 2.65, 2.72 and 3.44 Å. From it, that site's other neighbours are 2 Se at 3.67 Å."}]}, {"charge": 0, "method": "HSE06", "net_spin_μB": 2, "structure": "One Mo lies 0.16 Å from the sheet's middle plane, in a hollow, with 1 Pd at 2.45 Å, 2 Mo at 2.49 Å and 6 Se at 2.49 (×2), 2.57 (×2) and 2.67 (×2) Å. One Pd lies 0.76 Å along the normal and 0.69 Å sideways from a site of Mo, with 4 Se at 2.37, 2.44 and 2.62 (×2) Å and 3 Mo at 2.45 and 2.86 (×2) Å. From it, that site's other neighbours are 2 Se at 3.63 Å. The sheet bends by 0.2 Å across the cell.", "largest_moments_μB": ["Mo 0.68", "Mo 0.68", "Pd 0.22", "Se 0.12", "Se 0.07", "Mo -0.05", "Mo -0.05"], "Bader_charges_e": ["Mo +1.04", "Pd -0.13"], "one_electron_levels_in_the_gap_eV": {"HSE06": ["0.46: up, filled, 60% on Mo, 33% on Se, 7% on Pd", "0.71: up, filled, 55% on Mo, 35% on Se, 10% on Pd", "1.66: up, empty, 70% on Mo, 27% on Se", "1.89 (×2): up, empty, 71% on Mo, 26% on Se", "1.59: down, empty, 65% on Mo, 32% on Se", "1.63: down, empty, 50% on Mo, 34% on Se, 16% on Pd", "1.84: down, empty, 71% on Mo, 25% on Se", "1.93: down, empty, 70% on Mo, 26% on Se"], "r²SCAN+rVV10 with spin–orbit coupling": ["0.20 (×2): filled", "1.20 (×4): empty", "1.33 (×2): empty"]}, "nearest_atoms": ["Mo -0.97 0.56 -0.19", "Pd 0.97 -0.56 0.83", "Se 2.04 -1.18 -1.28", "Se 2.59 -1.50 2.27", "Mo -1.23 3.03 -0.13", "Mo -3.24 -0.45 -0.13", "Se 0.40 1.92 -1.76", "Se -1.47 -1.31 -1.76", "Se 0.32 1.85 1.63", "Se -1.44 -1.20 1.62", "Se -2.82 1.62 1.41", "Se -2.86 1.65 -1.73", "Mo 3.76 -0.32 0.29", "Mo 2.15 -3.11 0.29", "Mo 2.04 2.77 0.03", "Mo -1.39 -3.15 0.03", "Se 3.64 1.73 1.76", "Se 0.32 -4.02 1.76"], "next_states_found": [{"higher_by_eV": {"HSE06": 0.07}, "net_spin_μB": 0, "structure": "One Mo lies 0.48 Å along the normal and 0.96 Å sideways from a site of Mo, with 1 Pd at 2.38 Å, 6 Se at 2.43 (×2), 2.73, 2.78 (×2) and 2.93 Å and 4 Mo at 2.71 (×2) and 3.55 (×2) Å. From it, that site's other neighbours are 1 Se at 4.60 Å. One Pd lies 1.27 Å along the normal and 0.57 Å sideways from a site of Mo, with 4 Se at 2.31, 2.44 (×2) and 2.83 Å and 3 Mo at 2.38 and 2.98 (×2) Å. The sheet bends by 0.2 Å across the cell."}, {"higher_by_eV": {"HSE06": 0.22}, "net_spin_μB": 0, "structure": "One Mo lies in the sheet's middle plane, in a hollow, with 6 Se at 2.50 (×2), 2.51, 2.66 (×2) and 2.71 Å, 2 Mo at 2.52 Å and 1 Pd at 2.61 Å. One Pd lies 0.78 Å along the normal and 1.38 Å sideways from a site of Mo, with 4 Se at 2.38, 2.44, 2.50 and 2.57 Å and 3 Mo at 2.58 and 2.61 (×2) Å. From it, that site's other neighbours are 3 Se at 3.19, 3.51 and 4.21 Å. The sheet bends by 0.2 Å across the cell."}]}, {"charge": -1, "method": "HSE06", "net_spin_μB": 1, "structure": "One Mo lies in the sheet's middle plane, in a hollow, with 6 Se at 2.50 (×3), 2.67 (×2) and 2.73 Å, 2 Mo at 2.52 Å and 1 Pd at 2.57 Å. One Pd lies 0.79 Å along the normal and 1.32 Å sideways from a site of Mo, with 4 Se at 2.36, 2.44, 2.57 and 2.61 Å and 3 Mo at 2.57, 2.59 and 2.66 Å. From it, that site's other neighbours are 3 Se at 3.19, 3.45 and 4.19 Å. The sheet bends by 0.2 Å across the cell.", "largest_moments_μB": ["Mo -0.45", "Mo 0.44", "Mo 0.25", "Mo 0.24", "Mo 0.23", "Se 0.18", "Pd 0.10"], "Bader_charges_e": ["Mo +1.07", "Pd -0.18"], "one_electron_levels_in_the_gap_eV": {"HSE06": ["0.33: up, filled, 48% on Se, 39% on Mo, 14% on Pd", "0.50: up, filled, 65% on Mo, 32% on Se", "0.83: up, filled, 49% on Mo, 40% on Se, 11% on Pd", "1.63: up, empty, 69% on Mo, 28% on Se", "1.94: up, empty, 74% on Mo, 23% on Se", "0.48: down, filled, 50% on Se, 35% on Mo, 15% on Pd", "0.57: down, filled, 65% on Mo, 32% on Se", "1.59: down, empty, 59% on Mo, 36% on Se, 5% on Pd", "1.72: down, empty, 64% on Mo, 28% on Se, 8% on Pd", "1.97: down, empty, 73% on Mo, 25% on Se"], "r²SCAN+rVV10 with spin–orbit coupling": ["0.34: filled", "0.44: filled", "0.49: filled", "0.55: filled", "0.79: filled", "1.11: empty", "1.21: empty", "1.26: empty", "1.41 (×2): empty"]}, "charge_correction_eV": 0.71, "nearest_atoms": ["Mo -1.22 0.31 -0.06", "Pd 1.19 0.16 -0.95", "Se 1.58 -1.34 1.09", "Se -0.11 1.91 -1.87", "Se 2.06 -1.79 -2.12", "Se -1.70 -1.50 1.59", "Se -1.75 -1.49 -1.71", "Se 0.04 1.71 1.59", "Mo -1.61 2.79 0.01", "Mo -3.53 -0.72 -0.01", "Mo 3.56 -0.63 -0.27", "Se 3.30 1.44 -1.80", "Mo 1.66 2.65 -0.13", "Se -3.16 1.35 -1.55", "Se -3.14 1.34 1.58", "Se 3.26 1.34 1.40", "Mo -1.67 -3.41 -0.07", "Mo 1.74 -3.46 -0.22"], "next_states_found": [{"higher_by_eV": {"HSE06": 0.06}, "net_spin_μB": 1, "structure": "One Mo lies 0.44 Å along the normal and 1.01 Å sideways from a site of Mo, with 1 Pd at 2.44 Å, 6 Se at 2.45 (×2), 2.73 (×2), 2.79 and 2.90 Å and 4 Mo at 2.70 (×2), 3.52 and 3.66 Å. From it, that site's other neighbours are 1 Se at 4.58 Å. One Pd lies 1.41 Å along the normal and 0.54 Å sideways from a site of Mo, with 4 Se at 2.32, 2.36, 2.49 and 2.89 Å and 4 Mo at 2.44, 2.98, 3.36 and 3.50 Å. The sheet bends by 0.2 Å across the cell. Its moments are opposed (a broken-symmetry state), so this isn't a true gap between multiplets."}, {"higher_by_eV": {"HSE06": 0.08}, "net_spin_μB": 1, "structure": "One Mo lies 0.18 Å from the sheet's middle plane, in a hollow, with 1 Pd at 2.46 Å, 6 Se at 2.50 (×2), 2.58 (×2), 2.63 and 2.65 Å and 2 Mo at 2.51 Å. One Pd lies 0.75 Å along the normal and 0.69 Å sideways from a site of Mo, with 4 Se at 2.37, 2.45 and 2.62 (×2) Å and 3 Mo at 2.46 and 2.85 (×2) Å. From it, that site's other neighbours are 2 Se at 3.64 Å. The sheet bends by 0.2 Å across the cell. Its moments are opposed (a broken-symmetry state), so this isn't a true gap between multiplets."}]}, {"charge": -2, "method": "HSE06", "net_spin_μB": 0, "structure": "One Mo lies in the sheet's middle plane, in a hollow, with 6 Se at 2.50 (×3), 2.64 and 2.67 (×2) Å, 2 Mo at 2.54 Å and 1 Pd at 2.59 Å. One Pd lies 0.79 Å along the normal and 1.33 Å sideways from a site of Mo, with 4 Se at 2.35, 2.44, 2.58 and 2.60 Å and 3 Mo at 2.59 (×2) and 2.66 Å. From it, that site's other neighbours are 3 Se at 3.19, 3.47 and 4.21 Å. The sheet bends by 0.2 Å across the cell.", "largest_moments_μB": ["Mo 0.55", "Mo 0.48", "Mo -0.45", "Mo -0.26", "Mo -0.24", "Mo 0.22", "Mo -0.21"], "Bader_charges_e": ["Mo +1.05", "Pd -0.18"], "one_electron_levels_in_the_gap_eV": {"HSE06": ["0.48: up, filled, 50% on Se, 35% on Mo, 15% on Pd", "0.60: up, filled, 66% on Mo, 32% on Se", "1.09: up, filled, 68% on Mo, 29% on Se", "1.73: up, empty, 57% on Mo, 34% on Se, 9% on Pd", "1.95: up, empty, 71% on Mo, 25% on Se", "0.39: down, filled, 46% on Se, 40% on Mo, 14% on Pd", "0.55: down, filled, 64% on Mo, 32% on Se", "0.87: down, filled, 48% on Mo, 41% on Se, 11% on Pd", "1.87: down, empty, 64% on Mo, 31% on Se, 5% on Pd"], "r²SCAN+rVV10 with spin–orbit coupling": ["0.60 (×2): filled", "0.67 (×2): filled", "1.00 (×2): filled", "1.34 (×2): empty"]}, "charge_correction_eV": 2.86, "nearest_atoms": ["Mo -1.23 0.31 -0.05", "Pd 1.19 0.17 -0.95", "Se 1.58 -1.35 1.10", "Se -0.10 1.92 -1.85", "Se 2.04 -1.79 -2.12", "Se -1.71 -1.52 1.58", "Se 0.03 1.73 1.58", "Se -1.75 -1.51 -1.68", "Mo -1.63 2.82 0.01", "Mo -3.55 -0.73 -0.01", "Mo 3.55 -0.64 -0.27", "Se 3.31 1.43 -1.80", "Se -3.14 1.33 -1.55", "Mo 1.67 2.65 -0.13", "Se -3.11 1.31 1.58", "Se 3.26 1.34 1.40", "Mo -1.69 -3.44 -0.07", "Mo 1.75 -3.46 -0.21"], "next_states_found": [{"higher_by_eV": {"HSE06": 0.01}, "net_spin_μB": 2, "structure": "One Mo lies in the sheet's middle plane, in a hollow, with 6 Se at 2.50 (×3), 2.63 and 2.67 (×2) Å, 2 Mo at 2.54 Å and 1 Pd at 2.59 Å. One Pd lies 0.79 Å along the normal and 1.34 Å sideways from a site of Mo, with 4 Se at 2.36, 2.44, 2.56 and 2.60 Å and 3 Mo at 2.59 (×2) and 2.65 Å. From it, that site's other neighbours are 3 Se at 3.19, 3.47 and 4.20 Å. The sheet bends by 0.2 Å across the cell. Its moments are opposed (a broken-symmetry state), so this isn't a true gap between multiplets."}, {"higher_by_eV": {"HSE06": 0.08}, "net_spin_μB": 0, "structure": "One Mo lies in the sheet's middle plane, in a hollow, with 6 Se at 2.48, 2.50 (×2), 2.64, 2.66 and 2.74 Å, 1 Pd at 2.51 Å and 2 Mo at 2.52 Å. One Pd lies 0.72 Å along the normal and 1.25 Å sideways from a site of Mo, with 4 Se at 2.35, 2.43, 2.62 and 2.72 Å and 3 Mo at 2.51, 2.59 and 2.70 Å. From it, that site's other neighbours are 3 Se at 3.14, 3.42 and 4.08 Å. The sheet bends by 0.2 Å across the cell."}]}], "lowest_neutral_shapes_of_the_search": [{"method": "r²SCAN+rVV10, roughly, in the small cell", "above_the_lowest_eV": 0.0, "net_spin_μB": 0, "structure": "One Mo lies 0.51 Å along the normal and 0.97 Å sideways from a site of Mo, with 1 Pd at 2.38 Å, 6 Se at 2.43 (×2), 2.73, 2.80 (×2) and 2.97 Å and 4 Mo at 2.71 (×2), 3.55 and 3.57 Å. From it, that site's other neighbours are 1 Se at 4.61 Å. One Pd lies 1.24 Å along the normal and 0.58 Å sideways from a site of Mo, with 4 Se at 2.31, 2.43, 2.45 and 2.83 Å and 3 Mo at 2.38, 2.96 and 2.99 Å."}, {"method": "r²SCAN+rVV10, roughly, in the small cell", "above_the_lowest_eV": 0.23, "net_spin_μB": 2, "structure": "One Mo lies 0.18 Å from the sheet's middle plane, in a hollow, with 1 Pd at 2.43 Å, 2 Mo at 2.49 Å and 6 Se at 2.50 (×2), 2.59 (×2) and 2.70 (×2) Å. One Pd lies 0.76 Å along the normal and 0.67 Å sideways from a site of Mo, with 4 Se at 2.37, 2.44, 2.58 and 2.62 Å and 4 Mo at 2.43, 2.82, 2.87 and 3.51 Å. From it, that site's other neighbours are 2 Se at 3.63 and 3.66 Å."}, {"method": "r²SCAN+rVV10, roughly, in the small cell", "above_the_lowest_eV": 0.41, "net_spin_μB": 0, "structure": "One Mo lies in the sheet's middle plane, in a hollow, with 1 Pd at 2.41 Å, 3 Mo at 2.46, 2.51 and 3.66 Å and 6 Se at 2.48 (×2), 2.63 (×2) and 2.66 (×2) Å. One Pd lies 1.15 Å sideways from a site of Mo, with 4 Se at 2.37 (×2) and 2.50 (×2) Å and 3 Mo at 2.41, 2.61 and 2.66 Å. From it, that site's other neighbours are 2 Se at 3.65 Å. Of the host's atoms, these have drawn together: Mo–Mo from 3.30 to 2.93 Å."}], "the_same_neutral_atoms_as_another_defect": {"lower_by_eV": {"HSE06": 3.39, "r²SCAN+rVV10": 3.0}, "method": "HSE06", "net_spin_μB": 0, "structure": "One Pd lies 1.38 Å beyond the sheet's outer plane of atoms, in line with a site of Mo along the normal, with 3 Se at 2.44 Å and 1 Mo at 2.94 Å."}, "run_times": ["r²SCAN+rVV10 single point in our DFT code (48 atoms): 16 s on 4 vCPUs (AMD EPYC).", "r²SCAN+rVV10 rough relaxations of the search, up to eight in turn, in our DFT code, 22 runs (49 atoms): 43 to 2,483 s each on 4 vCPUs (AMD EPYC 9755).", "relaxations with a learned potential, and not DFT (49 atoms): 13 s on one shared H100.", "relaxations with the learned potential PET-MAD, and not DFT (49 atoms): 105 s on 16 vCPUs (Intel Xeon).", "r²SCAN+rVV10 single point in our DFT code, 7 runs (108 to 109 atoms): 37 to 194 s each on 16 vCPUs (AMD EPYC, AMD EPYC 9755, Intel Xeon 6975P-C, Intel Xeon Platinum 8259CL).", "r²SCAN+rVV10 relaxation in our DFT code, 17 runs (109 atoms): 119 to 519 s each on 16 vCPUs (AMD EPYC 9755, Intel Xeon 6975P-C).", "HSE06 single point in our DFT code (108 atoms): 18 s on one H200.", "HSE06 relaxation in our DFT code, 20 runs (109 atoms): 13 to 85 s each on one H100.", "r²SCAN+rVV10 search for a lower electronic state in our DFT code, 8 runs (109 atoms): 537 to 1,179 s each on 16 vCPUs (AMD EPYC 9755, Intel Xeon 6975P-C, Intel Xeon Platinum 8375C).", "HSE06 search for a lower electronic state in our DFT code, 8 runs (109 atoms): 45 to 151 s each on one H100.", "screened hybrid single point in our DFT code (108 atoms): 23 s on one H200.", "screened hybrid single point with a search for a lower electronic state in our DFT code, 5 runs (109 atoms): 45 to 152 s each on one H100.", "rev-vdW-DF2 single point in our DFT code (108 atoms): 30 s on 16 vCPUs (AMD EPYC).", "rev-vdW-DF2 relaxation with a search for a lower electronic state in our DFT code, 5 runs (109 atoms): 124 to 375 s each on 16 vCPUs (AMD EPYC 9755, Intel Xeon 6975P-C).", "r²SCAN+rVV10 spin–orbit single point in our DFT code (108 atoms): 14 s on one H200.", "r²SCAN+rVV10 spin–orbit single point with a search for a lower electronic state in our DFT code, 5 runs (109 atoms): 20 to 54 s each on one H100."]}